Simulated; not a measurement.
{"formula": "Ca2TiIr3Ge4", "space_group": "P-4m2", "property": "Mössbauer parameters", "of": {"nucleus": "193Ir"}, "method": {"name": "r²SCAN", "program": "dft", "known_error": "These runs use's own PAW data, which differ from the ground state's."}, "notes": ["Spin–orbit coupling is left out, which can move the gradients at and beside Ir. In our tests it moved some heavy elements' by next to nothing, and Bi's in Bi₂Se₃ by over half."], "values": {"sites": {"Ir1": {"isomer_shift_mm_per_s": 0.0, "quadrupole_splitting_mm_per_s": 1.56, "Vzz_1e21_V_per_m2": 10.1, "asymmetry": 0, "Vzz_axis": "along c"}, "Ir2": {"isomer_shift_mm_per_s": 0.91, "quadrupole_splitting_mm_per_s": -2.23, "Vzz_1e21_V_per_m2": -14.5, "asymmetry": 0.02, "Vzz_axis": "along c (towards a neighbouring Ge)"}}, "mean_isomer_shift_mm_per_s": 0.61}, "structure": {"cell": {"a": 4.116, "c": 10.837}, "sites": [["Ca", "2g", 0, 0.5, 0.2514], ["Ti", "1a", 0, 0, 0], ["Ir", "1b", 0.5, 0.5, 0], ["Ir", "2g", 0, 0.5, 0.6249], ["Ge", "1c", 0.5, 0.5, 0.5], ["Ge", "1d", 0, 0, 0.5], ["Ge", "2g", 0, 0.5, 0.8561]], "relaxed_in": "r²SCAN", "starting_structure": "a calculated one from the Alexandria database"}, "ground_state": {"method": "r²SCAN", "program": "dft", "energy_above_hull_meV_per_atom": 97, "magnetic_order": "none"}, "notes_on_the_results": {"notes": ["The parameters are for atoms at rest. Velocities are for the γ ray of 73 keV. The splitting has the sign of eQVzz, for the ground level's tabulated quadrupole moment Q of +751 mb (Stone, IAEA, INDC(NDS)-0833, 2021). A site's number counts its element's sites in the structure's order.", "By Löwdin's projections in the DFT code, Ir1's d orbitals hold 8.04 electrons, and dxy + dx²−y² − (dxz + dyz)/2 − dz² is 0.00, with z along the axis of Vzz; Ir2's d orbitals hold 8.18 electrons, and dxy + dx²−y² − (dxz + dyz)/2 − dz² is +0.03, with z along the axis of Vzz. These counts move charge from anions to cations, so they compare only between sites with like neighbours, and to about 0.03 electron. A positive imbalance makes Vzz more positive, but uneven p orbitals, which aren't counted, often outweigh it.", "The isomer shift is against Ir metal, from the density at the nucleus by a straight line that is fitted to the measured shifts of 7 sites. So few sites make the known error itself unsure, and five of them are complex ions, which we calculated in salts of our own choice."]}, "run_times": {"this_property": ["r²SCAN single point with electric field gradients (10 atoms, 2,250 k-points): 2.0 min on 4 vCPUs (Intel Xeon).", "r²SCAN single point with electric field gradients on a coarser k-mesh as a check (10 atoms, 968 k-points): 78 s on 4 vCPUs (Intel Xeon).", "r²SCAN single point (10 atoms, 486 k-points): 58 s on 4 vCPUs (Intel Xeon).", "Together these used 17 vCPU-minutes."]}}